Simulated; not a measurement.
{"formula": "TlMoCl5", "space_group": "P-1", "property": "band gap", "method": {"name": "HSE06, without phonons or spin–orbit coupling", "program": "dft", "known_error": "In our one test on a magnet of a 4d or 5d metal HSE06's gap was about 2 eV wider than the measured one, and in 44 magnetic insulators of 3d metals it missed by 0.7 eV on average."}, "notes": ["The least direct gap is taken within one spin.", "Spin–orbit coupling, which is left out, may narrow this gap.", "In our tests on 202 insulators with thallium, it took 0.15 eV off the gap in the median, and up to 1.0.", "An atomic sphere holds only a third to three quarters of a 4d or 5d ion's spin.", "Coordinates of k are in the reciprocal axes of the conventional cell.", "The remaining notes are on the crystal's structure and ground state.", "r²SCAN+U+rVV10 can choose the wrong magnetic order, or give one to a crystal that really has none.", "With a U, an order of the d orbitals can distort a crystal far more than it really does."], "caution": "The crystal's structure or ground state is in some doubt; see the notes after the results.", "values": {"band_gap_eV": 1.15, "gap_type": "indirect", "valence_top_at": "zone-boundary point k = (0.5, 0.5, 0.5)", "conduction_bottom_at": "Γ", "least_direct_gap_eV": 1.52, "least_direct_gap_at": "Γ", "band_gap_with_spin_orbit_eV": null, "sizes_of_the_largest_moments_within_atomic_spheres_μB": {"Mo": 1.37}}, "structure": {"cell": {"a": 6.615, "b": 6.885, "c": 8.845, "alpha": 77.97, "beta": 70.95, "gamma": 73.16}, "sites": [["Tl", "2i", 0.1567, 0.5345, 0.7239], ["Mo", "1a", 0, 0, 0], ["Mo", "1f", 0.5, 0, 0.5], ["Cl", "2i", 0.1296, 0.0402, 0.6996], ["Cl", "2i", 0.2466, 0.1749, 0.0196], ["Cl", "2i", 0.2548, 0.6831, 0.0228], ["Cl", "2i", 0.3455, 0.3089, 0.3587], ["Cl", "2i", 0.3815, 0.8075, 0.3689]], "relaxed_in": "r²SCAN+U+rVV10 (U = 2.7 eV on Mo)", "starting_structure": "a calculated one from the Alexandria database"}, "ground_state": {"method": "r²SCAN+U+rVV10", "program": "dft", "energy_above_hull_meV_per_atom": 62, "band_gap_eV": 0.81, "band_gap_with_spin_orbit_eV": 0.8, "magnetic_order": "ferromagnetic", "kind_of_order_is_decided_in_this_method": false}, "notes_on_the_results": {"notes": ["Both edges belong to the majority spin.", "HSE06 with spin–orbit coupling isn't set up here for magnets. The change that the coupling makes in r²SCAN+U+rVV10 would leave a gap of 1.14 eV, but what it does to this partly filled shell there needn't hold in HSE06.", "The remaining notes are on the crystal's structure and ground state.", "The crystal's relaxation began in space group C2/c with 14 atoms in the primitive cell, and didn't keep that symmetry.", "The magnetic order is undecided, since the lowest states are too close to rank with confidence.", "The gap depends on the order: in r²SCAN+U+rVV10 and on the same k-points, another state, with opposed spins and no net moment, has a gap that is 0.39 eV wider.", "The gap in r²SCAN+U+rVV10 may be too narrow, but a U on Mo or W can also open a gap in a crystal that is really a metal."]}, "run_times": {"this_property": ["HSE06 single point with band energies, 2 runs (14 atoms, 18 k-points, bands at 8 k-points, spin-polarised): 66 to 76 s each on 16 vCPUs (Intel Xeon).", "PBEsol+U single point, 2 runs (14 atoms, 12 k-points, spin-polarised): 10 to 21 s each on 4 vCPUs (Intel Xeon).", "PBEsol+U search for the lowest filling of the orbitals (14 atoms, 12 k-points, spin-polarised, light settings): 2.2 min on 4 vCPUs (Intel Xeon).", "Together these used 49 vCPU-minutes."]}}